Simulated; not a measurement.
{"formula": "Sr2BiScO6", "space_group": "P2_1/c", "property": "phonon spectrum", "method": {"name": "harmonic phonons by finite displacements in r²SCAN", "program": "The DFT code for the forces and phonopy 4.13 for the interpolation, with our own scripts for the force constants and sums", "known_error": "In our tests of r²SCAN on insulators without moments, the highest optical frequency at Γ, without any longitudinal shift, was typically 1.3% from the measured one (91 crystals) and the entropy at 298 K 1.2% (62), with nine in ten within about 6 and 4%, but one soft polar mode was 30% too low."}, "notes": ["The force constants are from frozen waves at 8 distinct wavevectors, on a superlattice that is at least 11 Å across.", "The LO–TO splitting is from Born charges and ε∞ found by perturbation theory with r²SCAN.", "The sums over the modes are given whether or not the crystal survives to each temperature, and leave out anharmonicity and thermal expansion.", "An instability between the calculated wavevectors could be missed, as could a weak one to a uniform strain.", "The Debye temperature is that of a Debye spectrum with the same mean frequency, and can lie far from the usual one, which rests on the sound waves.", "The dispersion's lines are in the reciprocal axes of the conventional cell, and run from Γ up to the wave that doubles the primitive cell. A point with * is interpolated, which is least sure for the lowest branches, and can make a real mode imaginary. At ζ = 0 the longitudinal modes have their shift for that direction.", "Wavevectors q are in the reciprocal axes of the conventional cell.", "The vibrations are calculated without spin–orbit coupling, which can shift them with such heavy atoms.", "The remaining notes are on the crystal's structure and ground state.", "The gap in r²SCAN is typically 20 to 30% too narrow, by our tests."], "values": {"has_imaginary_modes": false, "highest_frequency_cm-1": 697, "optical_frequencies_at_gamma_cm-1": [87, 93, 99, 108, 113, 116, 121, 128, 131, 134, 134, 139, 142, 146, 149, 151, 155, 174, 212, 217, 220, 228, 228, 231, 235, 256, 267, 272, 275, 278, 282, 282, 284, 313, 319, 321, 322, 325, 359, 365, 373, 377, 383, 411, 442, 505, 506, 506, 537, 539, 542, 550, 550, 557, 654, 694, 695], "frequencies_at_zone_boundary_cm-1": {"q = (0, 0, 1/2)": [65, 65, 66, 66, 106, 106, 109, 109, 111, 111, 121, 121, 130, 130, 146, 146, 159, 159, 167, 167, 179, 179, 222, 222, 229, 229, 240, 240, 259, 259, 269, 269, 286, 286, 302, 302, 312, 312, 316, 316, 360, 360, 378, 378, 396, 396, 428, 428, 506, 506, 518, 518, 540, 540, 553, 553, 666, 666, 695, 695], "q = (1/2, 1/2, 1/2)": [69, 69, 87, 87, 94, 94, 108, 108, 110, 110, 125, 125, 134, 134, 136, 136, 137, 137, 185, 185, 214, 214, 223, 223, 228, 228, 241, 241, 262, 262, 264, 264, 285, 285, 303, 303, 313, 313, 326, 326, 357, 357, 368, 368, 412, 412, 444, 444, 509, 509, 536, 536, 545, 545, 547, 547, 653, 653, 694, 694], "q = (1/2, 0, 0)": [70, 82, 82, 82, 92, 97, 97, 106, 108, 111, 111, 124, 139, 150, 153, 157, 162, 165, 168, 169, 175, 189, 200, 204, 222, 244, 246, 250, 257, 259, 284, 291, 291, 297, 298, 302, 308, 308, 316, 321, 334, 339, 354, 357, 416, 419, 435, 435, 494, 498, 503, 507, 542, 545, 547, 553, 676, 678, 695, 697], "q = (0, 1/2, 1/2)": [76, 76, 83, 83, 87, 87, 100, 100, 109, 109, 122, 122, 149, 149, 165, 165, 169, 169, 170, 170, 185, 185, 219, 219, 241, 241, 243, 243, 263, 263, 283, 283, 285, 285, 290, 290, 318, 318, 336, 336, 342, 342, 354, 354, 400, 400, 424, 424, 499, 499, 508, 508, 547, 547, 552, 552, 676, 676, 695, 695], "q = (1/2, 0, 1/2)": [76, 76, 82, 82, 96, 96, 103, 103, 111, 111, 124, 124, 136, 136, 151, 151, 163, 163, 164, 164, 182, 182, 205, 205, 232, 232, 252, 252, 261, 261, 269, 269, 298, 298, 300, 300, 316, 316, 323, 323, 340, 340, 356, 356, 421, 421, 437, 437, 496, 496, 518, 518, 542, 542, 548, 548, 670, 670, 695, 695], "q = (0, 1/2, 0)": [82, 82, 86, 86, 97, 97, 100, 100, 105, 105, 126, 126, 132, 132, 155, 155, 162, 162, 178, 178, 188, 188, 218, 218, 234, 234, 255, 255, 262, 262, 284, 284, 285, 285, 293, 293, 304, 304, 332, 332, 349, 349, 363, 363, 403, 403, 426, 426, 507, 507, 516, 516, 545, 545, 551, 551, 670, 670, 695, 695], "q = (1/2, 1/2, 0)": [84, 84, 91, 91, 93, 93, 98, 98, 105, 105, 116, 116, 136, 136, 138, 138, 165, 165, 185, 185, 194, 194, 215, 215, 240, 240, 256, 256, 260, 260, 267, 267, 296, 296, 303, 303, 316, 316, 327, 327, 344, 344, 352, 352, 427, 427, 432, 432, 506, 506, 534, 534, 542, 542, 543, 543, 662, 662, 694, 694]}, "dispersion_cm-1": {"(ζ, 0, 0)": {"ζ = 0": [0, 0, 0, 87, 96, 99, 108, 113, 116, 121, 128, 131, 134, 137, 139, 142, 146, 151, 155, 158, 174, 212, 217, 222, 228, 231, 233, 249, 256, 267, 275, 277, 282, 282, 284, 299, 313, 320, 321, 323, 359, 365, 373, 377, 383, 411, 427, 442, 505, 506, 507, 537, 539, 542, 549, 552, 654, 676, 694, 695], "ζ = 1/4*": [54, 58, 84, 86, 97, 100, 104, 106, 115, 118, 124, 126, 130, 135, 141, 146, 150, 157, 166, 166, 168, 207, 209, 214, 224, 235, 244, 247, 263, 264, 270, 275, 287, 292, 294, 300, 311, 315, 317, 324, 342, 349, 363, 372, 400, 420, 433, 435, 500, 501, 505, 527, 542, 543, 546, 551, 665, 676, 695, 696], "ζ = 1/2": [70, 82, 82, 82, 92, 97, 97, 106, 108, 111, 111, 124, 139, 150, 153, 157, 162, 165, 168, 169, 175, 189, 200, 204, 222, 244, 246, 250, 257, 259, 284, 291, 291, 297, 298, 302, 308, 308, 316, 321, 334, 339, 354, 357, 416, 419, 435, 435, 494, 498, 503, 507, 542, 545, 547, 553, 676, 678, 695, 697]}, "(0, ζ, 0)": {"ζ = 0": [0, 0, 0, 88, 93, 99, 109, 113, 116, 121, 130, 131, 134, 136, 139, 142, 149, 151, 155, 156, 174, 213, 217, 220, 228, 231, 235, 246, 256, 272, 274, 276, 278, 282, 284, 309, 319, 321, 322, 325, 359, 365, 372, 377, 383, 397, 411, 445, 505, 506, 507, 537, 539, 549, 550, 557, 654, 673, 694, 695], "ζ = 1/4*": [48, 50, 75, 91, 92, 100, 105, 108, 113, 118, 122, 129, 129, 135, 138, 150, 156, 157, 163, 172, 176, 206, 215, 220, 229, 236, 247, 253, 259, 268, 275, 279, 282, 286, 287, 301, 304, 321, 323, 340, 344, 358, 370, 377, 380, 403, 419, 437, 506, 506, 509, 529, 541, 549, 549, 555, 661, 672, 693, 696], "ζ = 1/2": [82, 82, 86, 86, 97, 97, 100, 100, 105, 105, 126, 126, 132, 132, 155, 155, 162, 162, 178, 178, 188, 188, 218, 218, 234, 234, 255, 255, 262, 262, 284, 284, 285, 285, 293, 293, 304, 304, 332, 332, 349, 349, 363, 363, 403, 403, 426, 426, 507, 507, 516, 516, 545, 545, 551, 551, 670, 670, 695, 695]}, "(0, 0, ζ)": {"ζ = 0": [0, 0, 0, 87, 95, 99, 108, 113, 116, 122, 128, 131, 134, 139, 142, 146, 148, 151, 152, 155, 174, 212, 217, 226, 228, 228, 231, 253, 256, 267, 275, 277, 282, 282, 284, 300, 313, 320, 321, 324, 359, 365, 373, 377, 383, 411, 413, 442, 505, 506, 507, 537, 539, 542, 549, 557, 654, 677, 694, 695], "ζ = 1/4*": [35, 36, 62, 83, 86, 104, 108, 109, 111, 123, 126, 129, 133, 135, 143, 148, 153, 155, 157, 160, 172, 207, 215, 221, 226, 230, 233, 251, 259, 263, 270, 274, 281, 285, 293, 304, 314, 315, 318, 320, 359, 363, 375, 381, 384, 407, 417, 438, 506, 506, 508, 532, 538, 541, 550, 556, 657, 674, 694, 695], "ζ = 1/2": [65, 65, 66, 66, 106, 106, 109, 109, 111, 111, 121, 121, 130, 130, 146, 146, 159, 159, 167, 167, 179, 179, 222, 222, 229, 229, 240, 240, 259, 259, 269, 269, 286, 286, 302, 302, 312, 312, 316, 316, 360, 360, 378, 378, 396, 396, 428, 428, 506, 506, 518, 518, 540, 540, 553, 553, 666, 666, 695, 695]}}, "density_of_states": {"bin_width_cm-1": 40, "percent_of_modes": [0, 3, 14, 11, 7, 7, 9, 11, 7, 3, 6, 0, 5, 8, 0, 0, 3, 3]}, "mean_frequency_cm-1": 296, "mean_frequency_by_element_cm-1": {"Sr": 130, "Bi": 169, "Sc": 283, "O": 374}, "debye_temperature_of_the_mean_frequency_K": 567, "widest_gap_cm-1": 96, "branch_groups": [{"branches": 48, "range_cm-1": [0, 445], "kinetic_energy_percent": {"O": 51, "Sr": 25, "Sc": 12, "Bi": 12}}, {"branches": 8, "range_cm-1": [494, 557], "kinetic_energy_percent": {"O": 98}}, {"branches": 2, "range_cm-1": [653, 678], "kinetic_energy_percent": {"O": 94}}, {"branches": 2, "range_cm-1": [693, 697], "kinetic_energy_percent": {"O": 98}}], "zero_point_energy_meV_per_atom": 55.0, "vibrational_free_energy_meV_per_atom": {"50 K": 55, "100 K": 53, "200 K": 41, "298 K": 21, "600 K": -78, "1000 K": -267}, "vibrational_entropy_J_per_K_mol_atoms": {"50 K": 1.7, "100 K": 6.3, "200 K": 15.7, "298 K": 23.3, "600 K": 38.9, "1000 K": 51.2}, "isochoric_heat_capacity_J_per_K_mol_atoms": {"50 K": 3.9, "100 K": 9.9, "200 K": 17.2, "298 K": 20.5, "600 K": 23.6, "1000 K": 24.5}, "isochoric_specific_heat_at_298_K_J_per_g_K": 0.391, "mean_on_site_force_constant_N_per_m": {"Sr": 107, "Bi": 502, "Sc": 235, "O": 158}, "rms_displacement_along_one_axis_at_298_K_Å": {"Sr": 0.086, "Bi": 0.054, "Sc": 0.063, "O": 0.091}, "rms_displacement_along_one_axis_at_0_K_Å": {"Sr": 0.041, "Bi": 0.025, "Sc": 0.039, "O": 0.06}, "rms_displacement_by_axis_at_298_K_Å": {"Sr": {"a": 0.084, "b": 0.088, "c": 0.085}, "Bi": {"a": 0.054, "b": 0.054, "c": 0.054}, "Sc": {"a": 0.064, "b": 0.063, "c": 0.063}, "O": {"a": 0.088, "b": 0.093, "c": 0.09}}}, "structure": {"cell": {"a": 5.785, "b": 5.827, "c": 10.029, "beta": 125.2}, "sites": [["Sr", "4e", 0.2574, 0.0331, 0.7502], ["Bi", "2a", 0, 0, 0], ["Sc", "2d", 0.5, 0, 0.5], ["O", "4e", 0.1755, 0.0186, 0.2499], ["O", "4e", 0.252, 0.714, 0.0393], ["O", "4e", 0.3254, 0.2139, 0.0393]], "relaxed_in": "r²SCAN", "starting_structure": "a calculated one from the Alexandria database"}, "ground_state": {"method": "r²SCAN", "program": "dft", "energy_above_hull_meV_per_atom": 0, "magnetic_order": "none"}, "notes_on_the_results": {"notes": ["The optical frequencies at Γ are without the shift of the longitudinal modes, which takes none above the highest.", "The zone's boundary is listed only where a wave doubles the cell. The softest mode there has 42% of its kinetic energy on Bi, 36% on Sr and 16% on O, and moves the atoms mostly along a."]}, "run_times": {"this_property": ["r²SCAN single point (20 atoms, 64 k-points): 25 s on 4 vCPUs (AMD EPYC).", "r²SCAN single point, 144 runs: from 8 s (20 atoms, 64 k-points) to 41 s (40 atoms, 32 k-points) on 16 vCPUs, summing to 50 min.", "r²SCAN DFPT permittivity and Born charges with their ground state (20 atoms, 60 k-points, further k-points of its own for the field's response): 74 s on 4 vCPUs (Intel Xeon 6975P-C).", "phonopy, phonon spectrum and thermal properties from given force constants (20 atoms): 6 s on 4 vCPUs (AMD EPYC).", "phonopy, phonon density of states from given force constants (20 atoms): 3 s on 4 vCPUs (AMD EPYC).", "phonopy, phonon dispersion from given force constants (20 atoms): 2 s on 4 vCPUs (AMD EPYC).", "Together these used 14 vCPU-hours."]}}